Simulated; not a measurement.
{"formula": "LiAcNbN3", "space_group": "C2/c", "property": "Bader charges", "method": {"name": "r²SCAN, with Bader's analysis of the density", "program": "our DFT code", "known_error": "In our tests on over 100 crystals, our DFT code's and VASP's mean charges of an element differed by 0.01 e in the median, and by about 0.3 e at most, in perchlorates, where our DFT code's match a calculation with all the electrons."}, "notes": ["A Bader charge is not an oxidation state: in a salt it's usually smaller, and in an alloy it also counts how the atoms share the space.", "Our own script averages the atoms' charges, and gives any maximum of the density on a bond between two like atoms of a non-metal or metalloid to those atoms.", "The values leave out spin–orbit coupling.", "The remaining notes are on the crystal's structure and ground state.", "The gap in r²SCAN is typically 20 to 30% too narrow, by our tests."], "structure": {"cell": {"a": 5.565, "b": 11.015, "c": 5.58, "beta": 101.43}, "sites": [["Li", "4e", 0, 0.063, 0.25], ["Ac", "4e", 0, 0.7644, 0.25], ["Nb", "4e", 0, 0.4502, 0.25], ["N", "4e", 0, 0.2704, 0.25], ["N", "8f", 0.2294, 0.4504, 0.9877]], "relaxed_in": "r²SCAN", "starting_structure": "a calculated one from the Alexandria database"}, "values": {"mean_charges_e": {"Li": 0.89, "Ac": 2.06, "Nb": 2.28, "N": -1.74}, "mean_basin_volumes_Å3": {"Li": 3.2, "Ac": 21.9, "Nb": 10.7, "N": 16.0}}, "ground_state": {"method": "r²SCAN", "program": "our DFT code", "energy_above_hull_meV_per_atom": 9, "magnetic_order": "none"}, "run_times": {"this_property": ["Our DFT code, r²SCAN single point with Bader charges (12 atoms, 288 k-points): 51 s on 4 vCPUs (Intel Xeon)."]}}